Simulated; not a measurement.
{"formula": "Cs2Mo3O9(TeO3)", "space_group": "P6_3", "property": "electronic permittivity and Born charges", "method": {"name": "HSE06 perturbation theory, with the ions held, on the structure from r²SCAN", "program": "dft", "known_error": "In our tests of HSE06 on 19 crystals without moments, the electronic permittivity was typically 2% from the measured one, and at worst 35% too low."}, "notes": ["The indices and the reflectance, at normal incidence, hold well below the gap and above the vibrations, and the polarisability is by Clausius and Mossotti's relation. A single permittivity is a mean over directions, and the single index and the reflectance follow from the mean electronic permittivity. The principal indices are listed lowest first, and the birefringence is their spread.", "Tensors have x along a and y in the plane of a and b, and a Born tensor is that of the atom at its site's listed position, with a row for each direction of the field. An element's sites are numbered in the structure's order.", "The structure's stability wasn't tested in HSE06.", "The values leave out spin–orbit coupling.", "The remaining notes are on the crystal's structure and ground state.", "In a wide-gap oxide of Ti, V, Nb, Ta, Mo or W, the gap in r²SCAN is typically 0 to 15% below the measured edge of absorption, by our tests."], "values": {"electronic_permittivity": 3.89, "refractive_index": 1.97, "principal_refractive_indices": [1.898, 2.008, 2.008], "birefringence": 0.11, "reflectance_below_the_gap": 0.107, "electronic_polarisability_Å3_per_formula_unit": 34.4, "electronic_permittivity_tensor": [[4.03, 0, 0], [0, 4.03, 0], [0, 0, 3.6]], "born_charges_e": [{"site": "Cs1", "mean": 1.49, "tensor": [[1.38, 0.06, 0], [-0.06, 1.38, 0], [0, 0, 1.7]]}, {"site": "Cs2", "mean": 1.42, "tensor": [[1.4, -0.06, 0], [0.06, 1.4, 0], [0, 0, 1.47]]}, {"site": "Mo", "mean": 6.49, "tensor": [[5.69, 0.11, 0.6], [0.19, 8.75, -0.15], [0.9, 0.29, 5.03]]}, {"site": "Te", "mean": 3.66, "tensor": [[3.5, -0.01, 0], [0.01, 3.5, 0], [0, 0, 3.98]]}, {"site": "O1", "mean": -2.58, "tensor": [[-2.14, 1.85, -0.37], [1.9, -4.67, 0.56], [-0.48, 0.42, -0.92]]}, {"site": "O2", "mean": -2.09, "tensor": [[-2.16, 0.59, -1.25], [0.68, -1.34, 0.72], [-0.66, 0.25, -2.78]]}, {"site": "O3", "mean": -2.3, "tensor": [[-1.89, -1.56, -0.05], [-1.72, -4.28, -0.01], [0.02, 0.17, -0.75]]}, {"site": "O4", "mean": -1.71, "tensor": [[-0.99, 0.22, 0.05], [0.15, -1.16, 0.59], [0.26, 0.5, -2.97]]}]}, "structure": {"cell": {"a": 7.426, "c": 12.295}, "sites": [["Cs", "2b", "1/3", "2/3", 0], ["Cs", "2b", "1/3", "2/3", 0.3637], ["Mo", "6c", 0.1349, 0.3388, 0.6636], ["Te", "2a", 0, 0, 0.4276], ["O", "6c", 0.0894, 0.5452, 0.6251], ["O", "6c", 0.1159, 0.8579, 0.4999], ["O", "6c", 0.1236, 0.8737, 0.1749], ["O", "6c", 0.1853, 0.796, 0.7991]], "relaxed_in": "r²SCAN", "starting_structure": "a measured one from the Crystallography Open Database"}, "measured": ["The measured birefringence is 0.184, for light of 546.1 nm (quoted by Wu et al., Advanced Science, 2024)."], "ground_state": {"method": "r²SCAN", "program": "dft", "energy_above_hull_meV_per_atom": 0, "magnetic_order": "none"}, "run_times": {"this_property": ["HSE06 single point (36 atoms, 2×2×2 k-mesh): 16 s on 16 vCPUs (AMD EPYC).", "HSE06 DFPT permittivity and Born charges with their ground state (36 atoms, 2×2×2 k-mesh, further k-points of its own for the field's response): 2.7 min on 32 vCPUs (Intel Xeon).", "Together these used 91 vCPU-minutes."]}}